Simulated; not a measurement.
{"formula": "Cu2HgSnSe2S2", "space_group": "C2", "property": "surface energy and work function", "of": {"face": "(0 0 1)", "terminations": ["half a plane of Hg, with Se at 0.59 Å beneath it as cut", "half a plane of Hg, with Se at 0.59 Å beneath it as cut"]}, "method": {"name": "r²SCAN on a slab", "program": "dft", "known_error": "In our r²SCAN tests, work functions were 0.2 eV too low on average and up to 0.7 (37 faces of 16 crystals), and five elements' mean surface energies within 21% of measurement; compounds' are untested."}, "notes": ["The surface stress is rough: in our test on one face of a metal, it went from 0.8 to 1.9 N/m with the mesh and the thickness.", "The cut leaves half of one plane on each side, and a face that ends in a whole plane can have very different values.", "The cut breaks 5.6 Cu–Se (2.45 Å), 2.8 Hg–S (2.59 Å) and 2.8 Hg–Se (2.66 Å) bonds per nm², for the two new faces together.", "The slab's two sides end in the same planes, but their atoms may lie differently, so its energy and stress are their means, and any pair of numbers has one for each.", "The slab is bare and stoichiometric. A learned potential (PET-OMat) chose its cut and starting positions, from which r²SCAN relaxed it, with its middle held. A reconstruction may have been missed, and no other thickness was tried.", "The values leave out spin–orbit coupling.", "The remaining notes are on the crystal's structure and ground state.", "r²SCAN puts Cu's and Ag's filled d levels too high, so such a compound's gap is typically 0.6 to 1.1 eV too narrow, and can close."], "caution": "Some of these results are doubtful; see the notes after them.", "values": {"mean_surface_energy_J_per_m2": 0.38, "work_function_eV": null, "mean_tensile_surface_stress_averaged_over_directions_N_per_m": 0.1, "outer_atoms_move_out_from_slab_middle_A": [{"Hg": -1.01}, {"Hg": -0.99}]}, "structure": {"cell": {"a": 12.547, "b": 5.716, "c": 5.73, "beta": 116.69}, "sites": [["Cu", "4c", 0.2502, 0, 0.2793], ["Hg", "2a", 0, 0.4961, 0], ["Sn", "2b", 0, 0.0124, 0.5], ["Se", "4c", 0.1445, 0.7621, 0.8853], ["S", "4c", 0.1389, 0.2444, 0.3974]], "relaxed_in": "r²SCAN", "starting_structure": "a calculated one from the Open Quantum Materials Database", "slab": {"atoms": 48, "thickness_A": 15.4, "surface_cell": {"a": 6.89, "b": 10.62, "gamma": 78.3}}}, "ground_state": {"method": "r²SCAN", "program": "dft", "energy_above_hull_meV_per_atom": 20, "magnetic_order": "none"}, "notes_on_the_results": {"notes": ["The crystal has next to no gap, but the slab has one of 0.29 eV, and its Fermi level is taken at the middle of that. So its levels are unreliable, and aren't given as values.", "Relaxing moves Hg atoms by up to 1.1 Å, so the values are of a face that has rearranged, and may no longer end as it was cut.", "The atoms of so soft a crystal can stay where the learned potential left them, with forces under the limit, so the outer atoms' moves are unsure.", "Another cut of this face gives 0.4 J/m²."]}, "run_times": {"this_property": ["The learned potential PET-OMat, first guess at the structure, which DFT may not use (8 atoms): 11 s on 4 vCPUs (AMD EPYC).", "The learned potential PET-OMat, screening and relaxations of candidate slabs, 3 runs (at most 112 atoms): from 48 s (1 face) to 5.0 min (15 faces) on 16 vCPUs (AMD EPYC), summing to 6.8 min.", "r²SCAN relaxation in a fixed cell, 5 runs (cell with vacuum): from 55 s (24 atoms, 49 k-points, 5 steps) to 3.5 min (48 atoms, 24 k-points, 7 steps) on 16 vCPUs (AMD EPYC), summing to 11 min.", "r²SCAN single point, 10 runs: from 50 s (8 atoms, 1,040 k-points) to 2.9 min (48 atoms, 48 k-points, cell with vacuum) on 16 vCPUs, summing to 16 min.", "r²SCAN single point with band energies, 4 runs (cell with vacuum): from 76 s (24 atoms, 100 k-points, bands at 28 k-points) to 4.0 min (48 atoms, 48 k-points, bands at 17 k-points) on 16 vCPUs (AMD EPYC), summing to 12 min.", "Together these used 12 vCPU-hours.", "These runs were for 5 cuts of its faces together."]}}